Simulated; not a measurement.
{"material": "amorphous Al₂O₃", "defect": "interstitial Ni", "method": "These results are calculated by density functional theory, in the hybrid HSE06 unless a key names another functional. The film is modelled by 6 periodic cells, with no surface, which were chosen from 8 for a low energy and a wide gap. First the learned potential PET-MAD-S 1.6 quenched them from the melt at about 60 K/ps, with springs to keep hot anions from pairing. r²SCAN then aged each by keeping whichever of over 100 local disturbances lowered it, and r²SCAN+rVV10 relaxed it to zero stress. Plain r²SCAN then relaxed its atoms once more. Each site is a random hollow of a cell. The film only relaxes about the defect, and isn't melted or annealed with it, so an impurity that was there during growth may be bonded otherwise. The search can move the defect by a bond or more, and to another place at each charge. Our plane-wave PAW DFT code relaxed each charge at fixed volume and spin, first in r²SCAN (500 eV) from distorted starts and from the neighbouring charges' structures, and then in HSE06 (450 eV) from the best of those, at the k-point (¼, ¼, ¼), with Γ too for the band edges. Spin–orbit coupling and zero-point motion are left out. Charged cells have Kumagai and Oba's correction, and vertical levels that of Gake et al., both in our own code, with the film's dielectric constants from perturbation theory in r²SCAN, at Γ in one to three of its cells.", "known_error": "In our tests, mostly on vacancies, H and main-group guests in oxides and nitrides, a site's thermodynamic level in HSE06 moved by 0.05 eV in VASP at the same structures (root mean square), by 0.2 in a cell four times as large, and by 0.2 with 60% more starts, which moved a mean of six sites by 0.1. Most hardly moved, and a few by 1 eV or more. Those starts moved HSE06's vertical levels by 0.4 eV, and formation energies in both HSE06 and r²SCAN by 0.2, apart from two sites in Si₃N₄. Where we compared them, HSE06's gaps of such cells lay from about 1.5 eV under measured ones (SiO₂ and AlN) to about 1 over (Nb₂O₅), so whether a level near an edge is in a real film's gap isn't settled.", "check_against_measurements": "In HSE06, eleven vertical levels in amorphous oxides were 0.9 eV from measured absorption, photoemission and detrapping energies (root mean square), which misses our bar of 0.6, though an absorption also has the attraction that these leave out. The error in a change was 1.2 eV, against 2.1 for predicting none. HSE06's thermodynamic levels in two silicate glasses failed against redox potentials in melts: under 80% of pairs were in order, and changes were worse than predicting none. A melt compensates each charge and these cells don't, and the errors follow the defect's charge, by about 1 eV for each unit.", "definitions": "A level is the Fermi level at which two relaxed charges are equal in energy, whatever barrier lies between them. A vertical level keeps the atoms of its first charge, and has no attraction between electron and hole. Each method's edges are its own highest filled and lowest empty levels of the same cell with nothing added. They can be tail states, and they and the film's own traps can lie on the miscoordinated atoms that a fast quench leaves. U is the level at which a charge gains an electron less that at which it loses one. It is given only at sites where every carrier is on or beside the defect, and the spin on the Ni changes in both steps with no bond between anions made or broken, so its mean needn't be the difference of the mean levels. A carrier counts as spread if under about half of it lies in a sphere of 15 atoms' volume. So small a cell can't hold a shallow, hydrogen-like state. A state with no unpaired electron is spin-restricted. Each method has its own state of each charge, which is the lowest that it found, except that one with a spread carrier has to be 0.7 eV lower to count, and one with a carrier trapped elsewhere 0.5 eV. Charges that weren't tried can be lower, as the film itself can trap further carriers. A bond is any contact within 0.45 Å of the covalent radii's sum that no third atom bridges at over 80°. Formation energies have the Fermi level at the method's own valence edge, and exchange atoms with fcc Ni. They leave out what the glass itself gained, where undoing the defect shows a gain. If the Ni held all the change, its formal valence would be the charge. An atom's spin or share is that in its Voronoi cell.", "charges_tried": ["+3", "+2", "+1", "0"], "charges_left_out_as_too_large_for_the_cell": ["+4"], "site": "3 of 6", "place_angstrom": [7.83, 3.69, 10.48], "the_host_cells_atoms_by_number_of_bonds_in_r2scan": {"Al": {"4": 24, "5": 19, "6": 1}, "O": {"2": 4, "3": 59, "4": 3}}, "structure_before_relaxing_made_from_the_r2scan_host": {"lattice_angstrom": [[10.36, -0.039, 0.271], [-0.034, 10.699, -0.003], [0.277, 0.0, 10.578]], "positions_angstrom": {"Al1": [6.64, 3.49, 2.89], "Al2": [4.87, 0.6, 7.61], "Al3": [2.27, 4.06, 1.76], "Al4": [3.29, 3.56, 9.6], "Al5": [0.26, 8.84, 6.88], "Al6": [3.86, 2.22, 3.16], "Al7": [3.17, 7.87, 3.93], "Al8": [5.97, -0.2, 2.23], "Al9": [10.06, 8.43, 10.14], "Al10": [8.07, 2.17, 9.55], "Al11": [4.71, -0.04, 4.65], "Al12": [8.14, 10.13, 8.16], "Al13": [0.46, 6.26, 5.13], "Al14": [3.46, 5.35, 4.43], "Al15": [5.37, 5.02, 0.51], "Al16": [1.55, 4.8, 7.58], "Al17": [7.13, 4.72, 5.48], "Al18": [10.1, 0.79, 10.67], "Al19": [1.89, 7.46, 0.78], "Al20": [8.29, 7.27, 4.02], "Al21": [7.85, 9.95, 4.78], "Al22": [5.95, 6.98, 3.01], "Al23": [2.87, 0.37, 9.79], "Al24": [0.23, 5.87, 2.11], "Al25": [1.54, 1.74, 7.71], "Al26": [4.91, 2.13, 0.48], "Al27": [2.73, 7.64, 8.69], "Al28": [7.89, 6.03, 0.9], "Al29": [6.01, 8.45, 6.64], "Al30": [8.56, 1.35, 2.71], "Al31": [9.77, 3.57, 4.16], "Al32": [2.48, 9.98, 6.29], "Al33": [5.62, 10.11, 9.77], "Al34": [0.95, 1.42, 2.79], "Al35": [4.57, 7.96, 0.97], "Al36": [2.71, 10.08, 2.18], "Al37": [9.54, 3.67, 7.27], "Al38": [4.51, 5.61, 7.4], "Al39": [10.14, 9.27, 2.44], "Al40": [4.81, 3.06, 5.75], "Al41": [7.15, 7.49, 9.43], "Al42": [9.93, 0.85, 5.75], "Al43": [10.46, 4.06, 10.46], "Al44": [6.22, 3.58, 8.28], "O45": [9.73, 6.1, 3.99], "O46": [8.01, 3.18, 8.09], "O47": [0.76, 10.31, 5.93], "O48": [9.71, 9.16, 8.56], "O49": [5.12, 10.07, 6.33], "O50": [7.03, 6.0, 4.34], "O51": [5.39, 2.39, 2.24], "O52": [5.5, 8.72, 2.36], "O53": [8.98, 8.91, 3.73], "O54": [2.1, 6.56, 4.51], "O55": [1.24, 0.91, 9.28], "O56": [1.8, 3.81, 10.6], "O57": [6.08, 3.57, 4.6], "O58": [1.96, 5.85, 1.54], "O59": [8.75, 4.0, 5.64], "O60": [3.99, 3.88, 0.65], "O61": [2.33, 10.07, 0.54], "O62": [8.89, 0.64, 4.27], "O63": [9.52, 5.29, 1.0], "O64": [4.83, 7.33, 7.3], "O65": [8.72, 0.54, 9.47], "O66": [9.81, 9.76, 0.74], "O67": [3.24, 9.4, 4.8], "O68": [7.5, 0.5, 1.72], "O69": [6.82, 5.84, 10.0], "O70": [4.52, 6.76, 4.11], "O71": [0.61, 4.18, 2.72], "O72": [6.48, 0.24, 8.48], "O73": [6.27, 4.9, 6.99], "O74": [6.35, -0.06, 4.04], "O75": [3.4, 4.04, 3.31], "O76": [10.36, 2.04, 7.15], "O77": [5.26, 6.37, 12.15], "O78": [8.5, 10.51, 6.46], "O79": [2.94, 0.8, 7.09], "O80": [3.82, 1.87, 9.85], "O81": [7.62, 7.09, 2.31], "O82": [2.41, 2.12, 2.14], "O83": [4.13, 1.72, 4.85], "O84": [1.13, 10.33, 2.92], "O85": [2.72, 6.01, 7.96], "O86": [10.08, 7.45, 6.29], "O87": [6.79, 4.61, 1.56], "O88": [3.88, 4.59, 5.97], "O89": [6.04, 8.53, 10.32], "O90": [5.19, 0.34, 0.63], "O91": [4.09, 0.24, 2.92], "O92": [7.08, 8.35, 5.21], "O93": [0.41, 2.14, 4.32], "O94": [2.04, 8.68, 7.39], "O95": [2.98, 8.29, 2.2], "O96": [10.09, 1.34, 1.84], "O97": [8.33, 3.04, 3.17], "O98": [6.45, 2.78, 9.97], "O99": [4.09, 10.17, 8.88], "O100": [7.21, 8.49, 7.98], "O101": [10.36, 4.52, 8.72], "O102": [8.67, 7.4, 10.3], "O103": [3.35, 7.56, -0.3], "O104": [0.7, 4.76, 6.04], "O105": [5.34, 2.32, 7.24], "O106": [2.33, 3.29, 8.04], "O107": [1.25, 7.65, 9.76], "O108": [4.68, 4.48, 8.83], "O109": [9.48, 2.62, 10.47], "O110": [10.73, 7.66, 2.03], "Ni111": [7.83, 3.69, 10.48]}}, "gap_in_hse06_ev": 5.53, "gap_in_r2scan_ev": 4.41, "levels": [{"charges": "+3/+2", "above_valence_edge_in_hse06_ev": 0.31, "below_conduction_edge_in_hse06_ev": 5.21, "above_valence_edge_in_r2scan_ev": 0.0}, {"charges": "+2/+1", "above_valence_edge_in_hse06_ev": 3.1, "below_conduction_edge_in_hse06_ev": 2.42, "above_valence_edge_in_r2scan_ev": 2.17}, {"charges": "+1/0", "above_valence_edge_in_hse06_ev": 4.15, "below_conduction_edge_in_hse06_ev": 1.37, "above_valence_edge_in_r2scan_ev": 2.91}], "vertical_levels": [{"from_charge": "+3", "to_charge": "+2", "above_valence_edge_in_hse06_ev": 1.67, "below_conduction_edge_in_hse06_ev": 3.86}, {"from_charge": "+2", "to_charge": "+1", "above_valence_edge_in_hse06_ev": 4.63, "below_conduction_edge_in_hse06_ev": 0.9}, {"from_charge": "+1", "to_charge": "+2", "above_valence_edge_in_hse06_ev": 0.91, "below_conduction_edge_in_hse06_ev": 4.62}, {"from_charge": "0", "to_charge": "+1", "above_valence_edge_in_hse06_ev": 2.56, "below_conduction_edge_in_hse06_ev": 2.97}], "u_by_charge_in_hse06_ev": {"+2": 2.79, "+1": 1.05}, "states_in_hse06": [{"charge": "+3", "unpaired_electrons": 1, "carriers": "on or beside the defect", "lowest_of_the_charges_tried_at_fermi_levels": "below 0.31 eV", "formation_energy_in_r2scan_ev": -1.76, "correction_included_in_hse06_ev": 2.43, "bonds_of_the_added_Ni": "O at 1.77, O at 1.89, O at 1.91, O at 1.93, O at 1.99 Å", "atoms_with_most_spin": [{"atom": "Ni111", "spin": 0.98}], "other_minima": [{"uncorrected_energy_over_this_in_hse06_ev": 0.27, "unpaired_electrons": 3}], "unpaired_electrons_tried_in_either_method": [1, 3], "starts": {"HSE06": 2, "r²SCAN": 24}, "largest_force_ev_per_angstrom": 0.043, "relaxed_positions_of_atoms_that_moved_over_0.15_angstrom": {"Al1": [6.31, 3.37, 2.82], "Al2": [5.05, 0.73, 7.55], "Al6": [3.5, 2.2, 3.22], "Al7": [3.56, 7.97, 3.83], "Al8": [6.26, -0.73, 2.1], "Al9": [9.89, 8.2, 9.96], "Al11": [4.74, 0.08, 4.56], "Al12": [8.29, 10.38, 8.17], "Al13": [0.6, 6.51, 5.03], "Al14": [3.23, 5.38, 4.45], "Al15": [5.08, 5.18, 0.49], "Al16": [1.89, 4.65, 7.08], "Al17": [7.29, 4.64, 5.46], "Al18": [10.39, 0.5, 10.53], "Al19": [1.64, 7.28, 1.16], "Al20": [8.15, 7.35, 4.14], "Al22": [5.88, 6.4, 2.89], "Al23": [3.17, 0.3, 9.78], "Al24": [-0.2, 5.82, 2.22], "Al25": [1.7, 1.66, 7.71], "Al26": [5.02, 1.97, 0.51], "Al27": [2.24, 7.34, 8.76], "Al28": [7.63, 6.26, 0.81], "Al29": [6.13, 8.65, 6.76], "Al30": [8.3, 1.02, 2.6], "Al31": [10.39, 3.66, 4.7], "Al32": [2.56, 9.85, 6.35], "Al33": [5.98, 10.12, 9.67], "Al34": [0.69, 1.46, 2.66], "Al35": [4.12, 8.23, 0.91], "Al36": [2.48, 10.07, 2.2], "Al37": [9.47, 3.44, 7.39], "Al39": [9.69, 9.21, 2.24], "Al40": [4.92, 3.17, 5.75], "Al41": [6.69, 7.47, 9.27], "Al42": [10.1, 0.79, 5.7], "Al43": [10.58, 4.86, 9.94], "O45": [9.69, 6.28, 4.11], "O47": [0.86, 10.18, 5.86], "O49": [5.48, 10.29, 6.27], "O51": [4.99, 2.4, 2.22], "O52": [4.95, 8.83, 2.52], "O54": [2.24, 6.88, 4.56], "O55": [1.51, 0.82, 9.31], "O56": [1.65, 4.11, 10.41], "O57": [6.25, 3.49, 4.58], "O58": [1.55, 5.69, 1.89], "O59": [8.94, 3.9, 5.73], "O60": [3.73, 4.1, 0.62], "O61": [3.07, 10.0, 0.58], "O62": [8.98, 0.77, 4.18], "O63": [9.19, 5.24, 0.99], "O64": [5.49, 7.23, 7.69], "O65": [9.0, 0.75, 9.53], "O66": [10.14, 9.53, 0.46], "O67": [3.57, 9.3, 5.01], "O68": [8.06, -0.54, 1.84], "O69": [6.67, 5.83, 10.08], "O70": [4.56, 6.53, 4.06], "O71": [-0.22, 3.99, 2.71], "O72": [6.78, 0.7, 8.63], "O73": [6.25, 4.77, 6.89], "O74": [6.43, 0.01, 3.77], "O75": [3.11, 4.04, 3.34], "O76": [10.49, 1.95, 7.15], "O77": [4.92, 6.59, 12.01], "O78": [8.61, 10.62, 6.43], "O79": [3.05, 0.69, 7.07], "O80": [3.88, 1.9, 10.0], "O81": [7.4, 7.21, 2.32], "O82": [2.09, 2.28, 2.01], "O83": [4.23, 1.85, 4.86], "O84": [0.77, 10.4, 2.48], "O85": [2.81, 6.03, 7.75], "O86": [10.2, 7.29, 6.54], "O87": [6.3, 4.88, 1.91], "O89": [5.78, 8.53, 10.4], "O90": [5.77, 0.32, 0.67], "O91": [3.51, 0.37, 3.18], "O92": [7.15, 8.43, 5.36], "O93": [0.67, 2.04, 4.35], "O94": [1.99, 8.68, 7.6], "O95": [2.58, 8.28, 2.32], "O96": [9.86, 1.52, 1.53], "O97": [7.72, 2.59, 2.2], "O98": [6.43, 2.93, 10.11], "O99": [4.45, 10.31, 8.82], "O100": [7.05, 9.02, 8.29], "O101": [10.58, 4.58, 8.16], "O102": [8.34, 7.5, 10.18], "O103": [2.72, 7.54, -0.22], "O104": [1.15, 4.76, 5.39], "O107": [0.64, 6.82, 9.46], "O109": [9.35, 3.26, 10.2], "O110": [10.3, 7.53, 1.84], "Ni111": [9.62, 3.38, 11.95]}}, {"charge": "+2", "unpaired_electrons": 2, "carriers": "on or beside the defect", "lowest_of_the_charges_tried_at_fermi_levels": "above 0.31 eV and below 3.10 eV", "formation_energy_in_r2scan_ev": -1.76, "correction_included_in_hse06_ev": 1.41, "bonds_of_the_added_Ni": "O at 1.92, O at 1.94, O at 2.00, O at 2.00, O at 2.09 Å", "atoms_with_most_spin": [{"atom": "Ni111", "spin": 1.72}], "unpaired_electrons_tried_in_either_method": [0, 2], "starts": {"HSE06": 1, "r²SCAN": 23}, "largest_force_ev_per_angstrom": 0.04, "relaxed_positions_of_atoms_that_moved_over_0.15_angstrom": {"Al1": [6.27, 3.28, 2.91], "Al6": [3.45, 2.17, 3.24], "Al7": [3.55, 7.91, 3.73], "Al8": [6.2, -0.68, 2.11], "Al10": [7.89, 2.05, 9.61], "Al13": [0.62, 6.49, 5.03], "Al14": [3.3, 5.35, 4.44], "Al15": [5.22, 5.1, 0.48], "Al16": [1.65, 4.72, 7.23], "Al17": [7.26, 4.61, 5.51], "Al18": [10.25, 0.71, 10.57], "Al19": [1.62, 7.29, 0.79], "Al20": [8.16, 7.32, 4.11], "Al22": [5.97, 6.27, 2.9], "Al24": [-0.07, 5.87, 2.19], "Al27": [2.53, 7.46, 8.69], "Al28": [7.84, 6.28, 0.82], "Al30": [8.29, 0.92, 2.69], "Al31": [10.41, 3.65, 4.75], "Al33": [5.74, 10.22, 9.81], "Al34": [0.74, 1.36, 2.72], "Al35": [4.23, 8.08, 0.95], "Al36": [2.49, 9.98, 2.18], "Al37": [9.37, 3.38, 7.41], "Al39": [9.74, 9.22, 2.29], "Al41": [6.95, 7.58, 9.47], "Al43": [10.45, 4.27, 10.1], "O45": [9.74, 6.33, 4.08], "O46": [7.87, 3.02, 8.14], "O47": [0.82, 10.17, 5.87], "O49": [5.36, 10.23, 6.25], "O50": [7.14, 5.89, 4.39], "O51": [4.93, 2.41, 2.29], "O52": [4.94, 8.82, 2.49], "O53": [8.98, 8.88, 3.89], "O54": [2.25, 6.8, 4.49], "O56": [1.7, 3.94, 10.42], "O57": [6.23, 3.44, 4.66], "O58": [1.62, 5.73, 1.65], "O59": [8.91, 3.88, 5.75], "O60": [3.81, 4.01, 0.61], "O61": [2.89, 10.06, 0.53], "O63": [9.3, 5.22, 0.9], "O64": [4.99, 7.31, 7.35], "O66": [10.15, 9.73, 0.56], "O67": [3.49, 9.28, 4.89], "O68": [7.97, -0.59, 1.88], "O70": [4.6, 6.5, 4.0], "O71": [-0.05, 4.1, 2.79], "O72": [6.63, 0.51, 8.6], "O74": [6.37, 0.0, 3.8], "O75": [3.05, 4.03, 3.35], "O77": [5.09, 6.5, 12.02], "O81": [7.48, 7.11, 2.33], "O82": [2.07, 2.25, 2.02], "O84": [0.83, 10.3, 2.66], "O85": [2.71, 5.97, 7.78], "O86": [10.29, 7.24, 6.6], "O87": [6.34, 4.74, 1.95], "O89": [5.9, 8.61, 10.47], "O90": [5.63, 0.43, 0.74], "O91": [3.51, 0.35, 3.12], "O93": [0.63, 2.0, 4.38], "O95": [2.64, 8.18, 2.17], "O96": [9.84, 1.38, 1.74], "O97": [7.62, 2.43, 2.31], "O98": [6.39, 2.93, 10.12], "O99": [4.29, 10.28, 8.83], "O100": [7.09, 8.71, 8.12], "O101": [10.39, 4.52, 8.34], "O102": [8.53, 7.6, 10.28], "O103": [3.09, 7.47, -0.32], "O104": [1.08, 4.74, 5.52], "O107": [1.03, 7.32, 9.67], "O109": [9.44, 2.81, 10.3], "O110": [10.33, 7.57, 1.82], "Ni111": [9.5, 3.27, 12.24]}}, {"charge": "+1", "unpaired_electrons": 1, "carriers": "on or beside the defect", "lowest_of_the_charges_tried_at_fermi_levels": "above 3.10 eV and below 4.15 eV", "formation_energy_in_r2scan_ev": 0.4, "correction_included_in_hse06_ev": 0.5, "bonds_of_the_added_Ni": "O at 1.93, O at 1.94, O at 2.08, O at 2.31 Å", "atoms_with_most_spin": [{"atom": "Ni111", "spin": 0.94}], "unpaired_electrons_tried_in_either_method": [1, 3], "starts": {"HSE06": 1, "r²SCAN": 17}, "largest_force_ev_per_angstrom": 0.056, "relaxed_positions_of_atoms_that_moved_over_0.15_angstrom": {"Al1": [6.31, 3.22, 2.89], "Al6": [3.46, 2.17, 3.24], "Al7": [3.56, 7.89, 3.71], "Al8": [6.19, -0.64, 2.13], "Al10": [7.92, 2.07, 9.68], "Al13": [0.63, 6.47, 5.01], "Al16": [1.59, 4.73, 7.31], "Al17": [7.29, 4.58, 5.51], "Al19": [1.67, 7.38, 0.73], "Al22": [6.0, 6.25, 2.91], "Al24": [0.04, 5.91, 2.13], "Al27": [2.59, 7.51, 8.65], "Al28": [7.91, 6.29, 0.82], "Al30": [8.34, 0.94, 2.64], "Al31": [10.46, 3.66, 4.73], "Al34": [0.75, 1.36, 2.72], "Al35": [4.28, 8.04, 0.95], "Al36": [2.49, 9.99, 2.19], "Al37": [9.38, 3.37, 7.45], "Al39": [9.75, 9.25, 2.29], "Al41": [6.99, 7.57, 9.48], "Al43": [10.43, 4.14, 10.25], "O45": [9.77, 6.29, 4.04], "O46": [7.87, 2.98, 8.16], "O47": [0.79, 10.17, 5.84], "O49": [5.3, 10.17, 6.25], "O50": [7.16, 5.87, 4.41], "O51": [4.93, 2.38, 2.3], "O52": [4.98, 8.8, 2.48], "O53": [9.0, 8.87, 3.89], "O54": [2.26, 6.77, 4.45], "O56": [1.72, 3.9, 10.46], "O57": [6.29, 3.39, 4.65], "O58": [1.72, 5.81, 1.54], "O59": [8.95, 3.88, 5.77], "O60": [3.83, 3.98, 0.63], "O61": [2.79, 10.08, 0.53], "O63": [9.34, 5.23, 0.93], "O65": [8.67, 0.48, 9.64], "O66": [10.12, 9.81, 0.56], "O67": [3.45, 9.27, 4.86], "O68": [7.96, -0.6, 1.91], "O69": [6.86, 5.89, 10.15], "O70": [4.62, 6.5, 4.0], "O71": [0.36, 4.18, 2.77], "O72": [6.55, 0.4, 8.54], "O74": [6.35, -0.02, 3.83], "O75": [3.09, 4.02, 3.36], "O77": [5.11, 6.47, 12.03], "O82": [2.11, 2.21, 2.03], "O84": [0.84, 10.29, 2.7], "O85": [2.71, 5.97, 7.8], "O86": [10.26, 7.25, 6.55], "O87": [6.35, 4.71, 1.99], "O89": [5.92, 8.6, 10.44], "O90": [5.57, 0.41, 0.74], "O91": [3.54, 0.33, 3.11], "O93": [0.62, 2.0, 4.38], "O95": [2.68, 8.19, 2.15], "O96": [9.86, 1.39, 1.77], "O97": [7.53, 2.33, 2.1], "O98": [6.39, 2.91, 10.12], "O100": [7.13, 8.62, 8.07], "O101": [10.37, 4.51, 8.45], "O102": [8.57, 7.62, 10.29], "O103": [3.16, 7.5, -0.36], "O104": [1.07, 4.75, 5.58], "O107": [1.09, 7.47, 9.65], "O109": [9.54, 2.64, 10.22], "O110": [10.38, 7.62, 1.8], "Ni111": [9.47, 3.32, 12.79]}}, {"charge": "0", "unpaired_electrons": 0, "carriers": "on or beside the defect", "lowest_of_the_charges_tried_at_fermi_levels": "above 4.15 eV", "formation_energy_in_r2scan_ev": 3.31, "bonds_of_the_added_Ni": "O at 1.84, O at 1.87, Al at 2.35 Å", "unpaired_electrons_tried_in_either_method": [0, 2], "starts": {"HSE06": 1, "r²SCAN": 21}, "largest_force_ev_per_angstrom": 0.017, "relaxed_positions_of_atoms_that_moved_over_0.15_angstrom": {"Al1": [6.37, 3.29, 2.93], "Al6": [3.51, 2.18, 3.25], "Al7": [3.51, 7.89, 3.73], "Al8": [6.2, -0.57, 2.16], "Al10": [7.93, 2.05, 9.69], "Al13": [0.61, 6.41, 5.01], "Al15": [5.21, 5.1, 0.53], "Al16": [1.58, 4.71, 7.3], "Al17": [7.29, 4.61, 5.53], "Al18": [10.2, 0.78, 10.54], "Al19": [1.67, 7.39, 0.73], "Al22": [5.97, 6.29, 2.91], "Al24": [0.03, 5.9, 2.11], "Al27": [2.58, 7.49, 8.65], "Al28": [7.9, 6.26, 0.82], "Al30": [8.45, 1.03, 2.61], "Al31": [10.31, 3.62, 4.69], "Al33": [5.68, 10.24, 9.82], "Al34": [0.74, 1.41, 2.73], "Al35": [4.27, 8.1, 0.95], "Al36": [2.51, 10.02, 2.22], "Al37": [9.38, 3.36, 7.51], "Al39": [9.78, 9.28, 2.29], "Al41": [6.98, 7.58, 9.48], "Al43": [10.43, 4.12, 10.28], "O45": [9.76, 6.29, 4.02], "O46": [7.85, 2.97, 8.18], "O47": [0.79, 10.15, 5.85], "O49": [5.27, 10.15, 6.27], "O50": [7.13, 5.91, 4.44], "O51": [5.01, 2.4, 2.33], "O52": [5.01, 8.84, 2.46], "O54": [2.23, 6.75, 4.47], "O57": [6.26, 3.42, 4.69], "O58": [1.74, 5.83, 1.53], "O59": [8.91, 3.93, 5.89], "O60": [3.84, 3.98, 0.65], "O61": [2.86, 10.08, 0.56], "O63": [9.37, 5.26, 0.87], "O65": [8.67, 0.46, 9.63], "O66": [10.13, 9.76, 0.53], "O67": [3.43, 9.27, 4.85], "O68": [7.96, -0.51, 1.92], "O69": [6.83, 5.89, 10.15], "O70": [4.6, 6.52, 4.02], "O72": [6.55, 0.39, 8.53], "O74": [6.35, -0.01, 3.88], "O75": [3.14, 4.03, 3.36], "O77": [5.08, 6.52, 12.03], "O82": [2.15, 2.2, 2.06], "O84": [0.87, 10.32, 2.73], "O85": [2.7, 5.95, 7.8], "O86": [10.26, 7.22, 6.55], "O87": [6.31, 4.76, 1.99], "O89": [5.91, 8.62, 10.42], "O90": [5.59, 0.45, 0.74], "O91": [3.61, 0.35, 3.11], "O93": [0.67, 1.99, 4.44], "O95": [2.68, 8.22, 2.16], "O96": [9.95, 1.29, 1.69], "O97": [7.66, 2.47, 2.2], "O98": [6.4, 2.9, 10.14], "O99": [4.2, 10.28, 8.85], "O100": [7.13, 8.6, 8.06], "O101": [10.38, 4.5, 8.48], "O102": [8.55, 7.61, 10.29], "O103": [3.15, 7.54, -0.36], "O104": [1.03, 4.71, 5.57], "O107": [1.08, 7.44, 9.64], "O109": [9.55, 2.62, 10.2], "O110": [10.39, 7.63, 1.82], "Ni111": [9.47, 3.44, 13.22]}}]}